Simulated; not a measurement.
{"formula": "HfMnNi6", "space_group": "P4/mmm", "property": "electric field gradients and quadrupole couplings", "method": {"name": "r²SCAN", "program": "our DFT code", "known_error": "In our tests on 74 crystals, none a known magnet or with a U, 83 quadrupole couplings lay typically 10% from the measured ones, but small ones can be far off, and in four salts with nearly degenerate d orbitals Fe's Mössbauer splittings were mostly 1.6 to 3 times too large."}, "notes": ["The gradients are for atoms at rest. Vzz is the tensor's principal value of largest size. A coupling is the size of eQVzz/h, for the isotope's tabulated quadrupole moment Q (Stone, IAEA, INDC(NDS)-0833, 2021). A site's number counts its element's sites in the structure's order.", "Spin–orbit coupling is left out, which can move the gradients at and beside Hf. In our tests it moved some heavy elements' by next to nothing, and Bi's in Bi₂Se₃ by over half.", "The gradients are those of the magnetic state, whose order, uneven filling of the orbitals or slight distortion can give a site a gradient or an asymmetry that the structure's symmetry forbids. Where it makes a site's atoms differ, the largest is given. An NQR line leaves out the hyperfine field of that order, which would split it.", "The remaining notes are on the crystal's structure and ground state.", "r²SCAN can give a metal moments that are too large, or that the real one lacks, and can choose the wrong order."], "caution": "Some of these results are doubtful; see the notes after them.", "values": {"sites": {"Hf": {"Vzz_1e21_V_per_m2": -0.04, "asymmetry": 0.0, "isotope": "177Hf", "quadrupole_coupling_size_MHz": 3.31, "highest_NQR_line_MHz": 0.71}, "Mn": {"Vzz_1e21_V_per_m2": -0.2, "asymmetry": 0.0, "Vzz_axis": "along c", "isotope": "55Mn", "quadrupole_coupling_size_MHz": 1.62, "highest_NQR_line_MHz": 0.485}, "Ni1": {"Vzz_1e21_V_per_m2": -4.01, "asymmetry": 0.0, "isotope": "61Ni", "quadrupole_coupling_size_MHz": 15.7, "highest_NQR_line_MHz": 7.84}, "Ni2": {"Vzz_1e21_V_per_m2": 2.28, "asymmetry": 0.0, "isotope": "61Ni", "quadrupole_coupling_size_MHz": 8.94, "highest_NQR_line_MHz": 4.47}, "Ni3": {"Vzz_1e21_V_per_m2": -0.13, "asymmetry": 0.12, "isotope": "61Ni", "quadrupole_coupling_size_MHz": 0.508, "highest_NQR_line_MHz": 0.254}}}, "structure": {"cell": {"a": 3.638, "c": 7.227}, "sites": [["Hf", "1a", 0, 0, 0], ["Mn", "1b", 0, 0, 0.5], ["Ni", "1c", 0.5, 0.5, 0], ["Ni", "1d", 0.5, 0.5, 0.5], ["Ni", "4i", 0, 0.5, 0.2604]], "relaxed_in": "r²SCAN", "starting_structure": "a guess, made by putting other elements into a known structure and scaling its cell"}, "ground_state": {"method": "r²SCAN", "program": "our DFT code", "energy_above_hull_meV_per_atom": 42, "magnetic_order": "ferromagnetic"}, "notes_on_the_results": {"notes": ["At Mn, a coarser mesh of k-points changes the gradient by 10%.", "By Löwdin's projections, Mn's d orbitals hold 5.66 electrons, and dxy + dx²−y² − (dxz + dyz)/2 − dz² is 0.00, with z along the axis of Vzz. These counts move charge from anions to cations, so they compare only between sites with like neighbours, and to about 0.03 electron. A positive imbalance makes Vzz more positive, but uneven p orbitals, which aren't counted, often outweigh it.", "The gradient at Ni1, Ni2 and Ni3 is less sure than the known error says. In our repeats of gradients over 0.3 × 10²¹ V/m² that passed our other checks, our DFT code's and VASP's sizes differed by over a quarter at 17 of 48 sites of Ni and 12 of 44 of Ir, against 4% of all others.", "At Hf, Ni1, Ni2 and Ni3, a coarser mesh of k-points may change the gradient by up to a quarter, or by 0.04 × 10²¹ V/m² where it is small."]}, "run_times": {"this_property": ["Our DFT code, r²SCAN single point with electric field gradients, 2 runs (8 atoms, spin-polarised): 23 s (1,960 k-points) and 2.2 min (3,872 k-points) on 16 vCPUs.", "Our DFT code, r²SCAN single point (8 atoms, 968 k-points, spin-polarised): 2.7 min on 4 vCPUs (Intel Xeon).", "Together these used 52 vCPU-minutes."]}}